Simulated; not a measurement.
{"formula": "Y2Pt9Ge", "space_group": "P4/mmm", "property": "plasma frequency and Fermi velocity", "method": {"name": "r²SCAN", "program": "The DFT code and BoltzTraP2 26.3.1", "known_error": "In our tests on 28 metals, its plasma frequencies missed the measured ones by 13% in the median and were mostly too high, most of all in the magnets Fe and FeSn, at 1.7 and 2.6 times the measured."}, "notes": ["BoltzTraP2 interpolated the bands from 676 irreducible k-points. The sums over the Fermi surface are at 300 K, without spin–orbit coupling. The plasma frequency is Drude's, unscreened. All electrons are taken to have one mean free path λ, which isn't calculated. Correlations that make electrons heavier are left out."], "structure": {"cell": {"a": 4.066, "c": 12.003}, "sites": [["Y", "2g", 0, 0, 0.3297], ["Pt", "1c", 0.5, 0.5, 0], ["Pt", "2e", 0, 0.5, 0.5], ["Pt", "2h", 0.5, 0.5, 0.3255], ["Pt", "4i", 0, 0.5, 0.1537], ["Ge", "1a", 0, 0, 0]], "relaxed_in": "r²SCAN", "starting_structure": "a calculated one from the Alexandria database"}, "values": {"plasma_frequency_eV": 3.21, "rms_fermi_velocity_1e5_m_per_s": 3.55, "resistivity_times_mean_free_path_1e-16_ohm_m2": 19.9, "lowest_plasma_frequency_eV": 2.73, "highest_plasma_frequency_eV": 3.43, "resistivity_times_mean_free_path_along_best_axis_1e-16_ohm_m2": 17.5, "resistivity_times_mean_free_path_along_worst_axis_1e-16_ohm_m2": 27.2}, "ground_state": {"method": "r²SCAN", "program": "dft", "energy_above_hull_meV_per_atom": 77, "magnetic_order": "none"}, "notes_on_the_results": {"notes": ["The plasma frequency is 3.43 eV in the ab plane and 2.73 along c, with a root mean square of 3.21. On their own k-mesh, these sums have 0.52 states per eV and atom at the Fermi level.", "The resistivity times λ is 17.5 × 10⁻¹⁶ Ω m² in the ab plane and 27.2 along c, with a harmonic mean of 19.9."]}, "run_times": {"this_property": ["r²SCAN single point with band energies (12 atoms, 256 k-points, bands at 50 k-points): 45 s on 4 vCPUs (Intel Xeon).", "r²SCAN single point with band energies, 6 runs (12 atoms, 256 k-points): from 8 s (bands at 270 k-points) to 89 s (bands at 676 k-points) on 16 vCPUs, summing to 3.3 min.", "BoltzTraP2, band interpolation and Boltzmann transport, 4 runs (12 atoms): from 3 s (9 bands, 50 irreducible k-points) to 6 s (10 bands, 676 irreducible k-points) on 4 vCPUs (AMD EPYC), summing to 18 s.", "Together these used 56 vCPU-minutes."]}}